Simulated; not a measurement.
{"formula": "Ba2FeF6", "space_group": "Cmce", "property": "pair of antisites", "of": {"defect": "Ba and Fe on each other's sites", "charge": 0}, "method": {"name": "r²SCAN+U (U = 2.5 eV on Fe) supercell, relaxed in a fixed cell", "program": "dft", "known_error": "It wasn't checked against measurement; in our tests larger cells changed it by up to 0.52 eV, and may change it by more where the two atoms aren't neighbours or leave their sites."}, "notes": ["Only the neutral defect was calculated, though in a crystal with a gap a charged one may cost less.", "The remaining notes are on the crystal's structure and ground state.", "In our tests on five chlorides and bromides, the gap in r²SCAN with a U was up to 1.5 eV too narrow. We have tested no fluoride, whose gap may be several eV too narrow.", "r²SCAN+U can choose the wrong magnetic order, or give one to a crystal that really has none."], "caution": "Some of these results are doubtful; see the notes after them.", "values": {"energy_to_exchange_two_nearby_atoms_eV": null}, "structure": {"cell": {"a": 17.39, "b": 6.111, "c": 6.108}, "sites": [["Ba", "8d", 0.3395, 0, 0], ["Fe", "4a", 0, 0, 0], ["F", "8e", 0.25, 0.2454, 0.25], ["F", "16g", 0.0793, 0.1616, 0.838]], "relaxed_in": "r²SCAN+U (U = 2.5 eV on Fe)", "starting_structure": "a calculated one from the Open Quantum Materials Database"}, "ground_state": {"method": "r²SCAN+U", "program": "dft", "energy_above_hull_meV_per_atom": 49, "magnetic_order": "ferromagnetic", "kind_of_order_is_decided_in_this_method": false}, "notes_on_the_results": {"notes": ["Those differ slightly, which adds to the error of any difference between the runs, and can by itself fail a check.", "Another defect let the crystal relax to a form that is 7 meV per atom lower, so the crystal is unstable at 0 K, and these numbers are for the undistorted form.", "Its energy isn't settled. Of the 25 atoms over 5.1 Å away, it moves 5 by more than the 0.5 Å that is allowed. The largest such move is F's 0.75 Å, so the supercell may be too small for it, or the crystal unstable. It changes how the orbitals are filled over 5.1 Å away, so the supercell has left the crystal's state. In a supercell of 72 atoms that repeats every 11.1 Å, the calculation gave 0.76 eV for the exchange of Ba–Fe (4.14 Å). Relaxed again without the swap, the supercell stays 0.11 eV above the undistorted crystal, so the swap is set against the undistorted one, with only 0.05 eV taken off for that. The cell's net moment changed by −8.00 μB. A lone swap's energy in this crystal may be very different, so nothing here counts as a value. A learned potential (PET-OMat) gave DFT its first guess.", "The remaining notes are on the crystal's structure and ground state.", "The magnetic order is undecided, since the lowest states are too close to rank with confidence."]}, "run_times": {"this_property": ["The learned potential PET-OMat, relaxations of a supercell with an antisite pair (72 atoms, 1 defect position): 1.7 min on 16 vCPUs (AMD EPYC).", "r²SCAN+U relaxation in a fixed cell, 3 runs (72 atoms, 6 k-points, spin-polarised): from 6.8 min (11 steps) to 7.5 min (10 steps) on 16 vCPUs (AMD EPYC), summing to 22 min.", "r²SCAN+U single point (72 atoms, 6 k-points, spin-polarised): 16 min on 16 vCPUs (AMD EPYC).", "r²SCAN+U single point (72 atoms, 18 k-points, spin-polarised): 31 min on 32 vCPUs (Intel Xeon).", "r²SCAN+U single point, 2 runs (18 atoms, spin-polarised): 21 s (24 k-points) and 41 s (72 k-points) on 4 vCPUs (AMD EPYC).", "r²SCAN+U single point (72 atoms, 18 k-points, spin-polarised): 92 s on 16 vCPUs (AMD EPYC).", "r²SCAN+U single point, with its SCF unconverged (72 atoms, 18 k-points, spin-polarised): 33 min on 16 vCPUs (AMD EPYC).", "Together these used 36 vCPU-hours.", "Its runs, timed or not, include those on the perfect crystal."]}}